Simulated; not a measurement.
{"property": "formation energy and charge levels of a defect in a 2D semiconductor or insulator", "host": "monolayer MoSe₂ (2H)", "formula": "MoSe2", "defect": "Hf on a site of Mo beside an adatom of H", "symbol": "Hf_Mo–H_ad", "series": ["Atoms on a site of Mo, beside an adatom of H, in monolayer MoSe₂, with what is put in changing", "Monolayers with Hf on the site of a cation beside H as an adatom, with the host changing"], "method": "Plane-wave PAW DFT in our DFT code, on a free-standing monolayer that repeats only in its plane, with no symmetry and no vibrations. r²SCAN+rVV10 made 103 rough relaxations in a cell of 48 sites at one k-point, from different sites, remade bonds, random moves and net spins, and from the lowest neutral shapes among 120 relaxations in the learned potential PET-MAD and in another. r²SCAN+rVV10 relaxed the lowest few at each charge in the main cell of 108 sites at Γ, and HSE06, which has no dispersion here, relaxed the lowest few of those, and each charge's shape at the next. r²SCAN+rVV10 also tried HSE06's lowest. rev-vdW-DF2 relaxed only r²SCAN+rVV10's lowest, or failing that HSE06's. Each of these three functionals has its own lattice, which is held. Forces were brought under 0.025 eV/Å. The charges from −2 to +2 were tried. The screened hybrid is a single point on HSE06's structure. It is r²SCAN with a share of exact exchange that follows the sheet's calculated screening, from 6% at short range to 100% at long range. Spin–orbit coupling is only in the values that name it, which are single points with any moment along the normal. Each listed charge's lowest state in the main cell was tested by our DFT code's search for lower electronic states. A charged cell is corrected to a lone defect by our own form of the dielectric-slab correction (after Komsa and others, Phys. Rev. X 4, 031044), with r²SCAN+rVV10's static polarisabilities and the far atoms' potentials.", "lab_check_and_known_error": "This kind missed its lab check for levels, sites and ionisation energies, and passed it for the type of doping. The levels were measured by tunnelling in Mo and W dichalcogenides on substrates, while these sheets are free, and are themselves uncertain by 0.1 to 0.35 eV. With spin–orbit shifts added, HSE06's one-electron levels missed 21 measured depths by 0.30 eV on average (14% of the gap, against a mark of 10%), mostly by being shallower, and ordered 87% of clearly different pairs rightly. Its charge transition levels missed 12 by 0.29 eV (15%), the screened hybrid's by 0.27 (14%), and both ordered only 55% rightly. HSE06 had the measured type of doping in 24 of 26 cases, and the site, shape or spin in 10 of 14, some of them measured on thicker crystals, and two hosts' ionisation energies missed by 3% on average. Before doubtful measurements were set aside those were 25 of 29, 10 of 15 and, for three hosts, 6%. No formation energy was checked against a measurement. In r²SCAN+rVV10, and mostly in Mo and W dichalcogenides, a cell about twice as large moved formation energies and levels by 0.02 eV on average (under 1% of the mean energy or gap), though a shallow carrier's can move by 0.2. In that functional VASP repeated 49 formation energies to 0.02 eV on average (0.7% of their mean size), and 99 levels to under 0.01 eV (0.3% of the gap). In 59 cases from across this kind, a search with three times the starts found an HSE06 state that was over 0.1 eV lower (4% of a typical gap) at 10 of 195 charges, by up to 0.85 eV, though at none in a Mo or W dichalcogenide.", "definitions": "A defect counts as named while its guests stay near their sites and no other atom leaves its own by most of a bond. Other defects of the same atoms, such as swaps, weren't searched in full. Charge transition levels are thermodynamic, between the lowest shapes and spins found at each charge, and include the weakly screened energy of charging a sheet in vacuum. Of the band gaps, only the screened hybrid's and G₀W₀'s have that energy too, so a level just beyond another method's edge (a negative depth) can be inside a free sheet's gap. The screened hybrid's depths can be a few tenths of an eV too large, as its gap is mostly wider than G₀W₀'s and lacks spin–orbit coupling. A substrate or a dielectric would narrow the gap, and make donors and acceptors shallower. A carrier spreads over the cell if its mean weight on the outer half of the atoms is over 60% of that on all. A charge that is only such a carrier isn't counted, and a method that doesn't hold a charge has no value for its levels. A defect that is positive at mid-gap acts as a donor, and one that is negative as an acceptor, while a neutral one may still be a deep trap. There two charges are given where a level lies within 0.1 eV, and a neutral defect's spread carrier counts as given up. The screening length is 2π times the in-plane polarisability. One-electron levels are Kohn–Sham eigenvalues above that method's valence band, aligned by the far atoms with no charge correction. They're among the ten bands on either side of the last filled one, less those that spread over the cell. Without spin or spin–orbit coupling each holds two electrons. HSE06's solid reservoirs have r²SCAN+rVV10's cells, which are scaled to its own minimum unless they hold layers, chains or molecules. In a limit that is rich in one of the host's elements, the monolayer sets the other's, and no further compound is considered. A method in which the monolayer is unstable against its elements has no such limits. Heights count from the bent sheet, and nearest atoms are in Å from the defect's middle, with z along the normal. Moments are Hirshfeld's. A small v is a vacancy.", "notes": ["In HSE06 and r²SCAN+rVV10 neutral Hf_Mo–H_ad is metastable, since the same atoms are lower as another defect, which is described at the end. No barrier between them was calculated, and no other neutral value is of that form.", "Hf_Mo–H_ad(+1) is counted, in r²SCAN+rVV10 and the runs that start from it, with a net spin of 0 μB.", "Hf_Mo–H_ad(+1) has another spin within 0.05 eV in HSE06, so its spin is undecided.", "In HSE06 the level to the charge +2 lies well inside the valence band, and isn't listed.", "In r²SCAN+rVV10 the level to the charge -2 lies well inside the conduction band, and isn't listed.", "In the screened hybrid the charge +1 is stable over less than 0.15 eV, which is within the method's error."], "host_values": {"lattice_constants_Å": {"HSE06": [3.281], "r²SCAN+rVV10": [3.304], "rev-vdW-DF2": [3.304]}, "bonds_in_HSE06_Å": {"Mo–Se": [2.51]}, "band_gap_eV": {"HSE06": 1.98, "screened hybrid": 2.44, "r²SCAN+rVV10": 1.57, "rev-vdW-DF2": 1.49, "r²SCAN+rVV10 with spin–orbit coupling": 1.46, "G₀W₀ from r²SCAN, on HSE06's structure": 2.18}, "valence_band_from_the_vacuum_eV": {"HSE06": -5.72, "screened hybrid": -5.99, "r²SCAN+rVV10": -5.58, "rev-vdW-DF2": -5.53, "r²SCAN+rVV10 with spin–orbit coupling": -5.48}, "static_screening_length_in_r²SCAN+rVV10_Å": 49.5, "carriers_trapped_by_the_perfect_sheet": {"about": "In the same cells and methods, the sheet with no defect was searched for a pair of holes or of electrons that traps itself, from joined atoms and broken bonds, and in HSE06 for a single carrier, from a few distortions. A positive depth means that they are lower trapped than in the band, and a negative one that the state is metastable. No barrier to trapping was calculated, and none of this was checked against a measurement.", "states": [{"carriers": "an electron", "structure_in_HSE06": "No bond is made or broken. The largest moment is 0.53 μB, on Mo.", "transition": "(0/-1)", "below_the_conduction_band_eV": {"HSE06": -0.29, "screened hybrid": -0.07}}]}, "formation_energy_eV_per_formula_unit": {"HSE06": -2.31, "r²SCAN+rVV10": -2.05, "rev-vdW-DF2": -1.85}}, "formation_energy_when_neutral_eV": {"caution": "Some of these results are doubtful; see the notes after them.", "from hcp Hf, H₂ gas and bcc Mo": {"HSE06": -0.04, "r²SCAN+rVV10": -0.16, "rev-vdW-DF2": 0.07}, "on the two limits": "They are lower bounds, since a guest's own compounds with the host's elements may form first, which can raise them by several eV.", "Mo-rich, with Hf from hcp Hf and H from H₂ gas": {"HSE06": -0.04, "r²SCAN+rVV10": -0.16, "rev-vdW-DF2": 0.07}, "Se-rich, with Hf from hcp Hf and H from H₂ gas": {"HSE06": -2.35, "r²SCAN+rVV10": -2.2, "rev-vdW-DF2": -1.78}, "notes_on_the_results": {"caution": ["At the charge 0 the same atoms were 0.7 eV lower as another defect, in HSE06, which isn't counted."]}}, "energy_to_part_it_into_its_two_neutral_defects_eV": {"HSE06": 1.35, "r²SCAN+rVV10": 1.28, "rev-vdW-DF2": 1.37}, "charge_with_the_Fermi_level_at_mid_gap": {"HSE06": "-1", "screened hybrid": "-1", "r²SCAN+rVV10": "-1", "rev-vdW-DF2": "-1"}, "charges_stable_within_the_gap": {"HSE06": [0, -1], "screened hybrid": [1, 0, -1]}, "charge_transition_levels": [{"transition": "(+1/0)", "caution": "Some of these results are doubtful; see the notes after them.", "from_the_vacuum_eV": {"HSE06": -5.87, "screened hybrid": -5.86, "r²SCAN+rVV10": -5.79, "rev-vdW-DF2": -5.75}, "above_the_valence_band_eV": {"HSE06": -0.15, "screened hybrid": 0.12, "r²SCAN+rVV10": -0.21, "rev-vdW-DF2": -0.22}, "below_the_conduction_band_eV": {"HSE06": 2.12, "screened hybrid": 2.31, "r²SCAN+rVV10": 1.78, "rev-vdW-DF2": 1.71}, "notes_on_the_results": {"caution": ["The defect overlaps its images, so this value depends on the cell's size. In r²SCAN+rVV10 it moves by -0.12 eV from Γ to the zone's boundary. At the charge +1, r²SCAN+rVV10 has another shape or spin than HSE06, and rev-vdW-DF2 starts from that. At the charge +1 the same atoms were 0.9 eV lower as another defect, in r²SCAN+rVV10's rough search, which isn't counted. At the charge 0 the same atoms were 0.7 eV lower as another defect, in HSE06, which isn't counted."]}}, {"transition": "(0/-1)", "caution": "Some of these results are doubtful; see the notes after them.", "from_the_vacuum_eV": {"HSE06": -5.0, "screened hybrid": -5.01, "r²SCAN+rVV10": -5.01, "rev-vdW-DF2": -5.03, "r²SCAN+rVV10 with spin–orbit coupling": -4.99}, "above_the_valence_band_eV": {"HSE06": 0.73, "screened hybrid": 0.98, "r²SCAN+rVV10": 0.57, "rev-vdW-DF2": 0.5, "r²SCAN+rVV10 with spin–orbit coupling": 0.49}, "below_the_conduction_band_eV": {"HSE06": 1.25, "screened hybrid": 1.46, "r²SCAN+rVV10": 1.0, "rev-vdW-DF2": 0.99, "r²SCAN+rVV10 with spin–orbit coupling": 0.97}, "notes_on_the_results": {"caution": ["At the charge 0 the same atoms were 0.7 eV lower as another defect, in HSE06, which isn't counted. At the charge -1 the same atoms were 0.8 eV lower as another defect, in r²SCAN+rVV10's rough search, which isn't counted."]}}], "agreement_of_the_methods": "HSE06, r²SCAN+rVV10 and rev-vdW-DF2 disagree on the sign of the formation energy from the elements, and span 0.23 eV, or 144% of the largest. HSE06, screened hybrid, r²SCAN+rVV10 and rev-vdW-DF2 agree on its charge at mid-gap. From the vacuum, the 4 functionals' (+1/0) levels span 0.12 eV, or 6% of HSE06's gap. From the vacuum, the 4 functionals' (0/-1) levels span 0.03 eV, or 2% of HSE06's gap.", "states": [{"charge": 1, "method": "HSE06", "net_spin_μB": 2, "structure": "One Hf lies 0.06 Å sideways from a site of Mo, with 1 H at 2.08 Å, 6 Se at 2.58 (×2), 2.64 (×2), 2.67 and 2.82 Å and 6 Mo at 3.29 (×2), 3.38 (×2) and 3.43 (×2) Å. One H lies 1.97 Å along the normal and 0.62 Å sideways from a site of Mo, with 1 Se at 1.56 Å and 1 Hf at 2.08 Å. The Hf and the H are 2.07 Å apart.", "largest_moments_μB": ["Mo 0.40", "Mo 0.40", "Mo 0.40", "Mo 0.26", "Hf 0.16", "Mo 0.06"], "Bader_charges_e": ["Hf +1.86", "H -0.09"], "one_electron_levels_in_the_gap_eV": {"HSE06": ["1.67: up, empty, 71% on Mo, 28% on Se", "1.94: up, empty, 63% on Mo, 34% on Se", "0.44: down, empty, 63% on Mo, 29% on Se, 7% on Hf", "0.59: down, empty, 61% on Mo, 29% on Se, 8% on Hf"]}, "charge_correction_eV": 0.71, "nearest_atoms": ["Hf -0.25 0.15 0.01", "H 0.25 -0.15 2.00", "Se 1.59 -0.94 1.84", "Se -0.31 2.16 1.71", "Se -2.06 -0.89 1.67", "Se 1.44 -0.88 -1.64", "Se -2.03 -0.87 -1.66", "Se -0.30 2.13 -1.67", "Mo 3.04 0.15 0.05", "Mo 1.38 3.01 0.03", "Mo 1.40 -2.79 0.04", "Mo -1.96 3.07 0.01", "Mo -3.68 0.10 0.00", "Mo -2.02 -2.78 0.01", "Se 3.01 2.06 1.68", "Se -0.32 -3.68 1.66"], "next_states_found": [{"higher_by_eV": {"HSE06": 0.01}, "net_spin_μB": 0, "structure": "One Hf lies 0.05 Å sideways from a site of Mo, with 1 H at 2.08 Å, 6 Se at 2.58, 2.60, 2.63 (×2), 2.67 and 2.81 Å and 6 Mo at 3.29 (×2), 3.38 (×2) and 3.42 (×2) Å. One H lies 1.97 Å along the normal and 0.62 Å sideways from a site of Mo, with 1 Se at 1.56 Å and 1 Hf at 2.08 Å. The Hf and the H are 2.09 Å apart. Its moments are opposed (a broken-symmetry state), so this isn't a true gap between multiplets."}, {"higher_by_eV": {"HSE06": 0.23}, "net_spin_μB": 0, "structure": "One Hf lies 0.18 Å sideways from a site of Mo, with 6 Se at 2.55 (×2), 2.64 (×3) and 2.65 Å and 6 Mo at 3.14, 3.23, 3.25, 3.49 (×2) and 3.62 Å. One H lies 1.34 Å beyond the sheet's outer plane of atoms, with 1 Se at 1.47 Å. The Hf and the H are 3.85 Å apart."}]}, {"charge": 0, "method": "HSE06", "net_spin_μB": 1, "structure": "One Hf lies 0.05 Å sideways from a site of Mo, with 1 H at 2.06 Å, 6 Se at 2.57, 2.62 (×2), 2.65 (×2) and 2.78 Å and 6 Mo at 3.28 (×2), 3.34 (×2) and 3.42 (×2) Å. One H lies 1.98 Å along the normal and 0.58 Å sideways from a site of Mo, with 1 Se at 1.57 Å and 1 Hf at 2.06 Å. The Hf and the H are 2.07 Å apart.", "largest_moments_μB": ["Mo 0.39", "Mo 0.39", "Hf 0.08"], "Bader_charges_e": ["Hf +1.85", "H -0.09"], "one_electron_levels_in_the_gap_eV": {"HSE06": ["1.84: up, empty, 71% on Mo, 28% on Se", "0.72: down, empty, 60% on Mo, 30% on Se, 8% on Hf"], "r²SCAN+rVV10 with spin–orbit coupling": ["0.26: empty"]}, "nearest_atoms": ["Hf -0.23 0.13 0.01", "H 0.23 -0.13 2.01", "Se 1.58 -0.92 1.84", "Se -0.28 2.18 1.69", "Se -2.04 -0.86 1.69", "Se 1.46 -0.85 -1.66", "Se -2.00 -0.85 -1.66", "Se -0.28 2.14 -1.66", "Mo 1.37 -2.74 0.05", "Mo 3.05 0.17 0.05", "Mo -1.94 -2.75 0.02", "Mo 1.41 3.04 0.02", "Mo -3.66 0.10 0.00", "Mo -1.92 3.10 0.01", "Se 3.03 2.08 1.68", "Se -0.30 -3.67 1.68"], "next_states_found": [{"higher_by_eV": {"HSE06": 0.18}, "net_spin_μB": 1, "structure": "One Hf lies 0.14 Å sideways from a site of Mo, with 6 Se at 2.58 (×2), 2.63 (×3) and 2.64 Å and 6 Mo at 3.20, 3.26, 3.28, 3.44, 3.49 and 3.58 Å. One H lies 1.33 Å beyond the sheet's outer plane of atoms, leaning from its nearest atom, with 1 Se at 1.47 Å. The Hf and the H are 3.87 Å apart."}]}, {"charge": -1, "method": "HSE06", "net_spin_μB": 0, "structure": "One Hf lies on a site of Mo, with 1 H at 2.04 Å, 6 Se at 2.60 (×3), 2.64 (×2) and 2.79 Å and 6 Mo at 3.34 Å. One H lies 1.94 Å along the normal and 0.54 Å sideways from a site of Mo, with 1 Se at 1.59 Å and 1 Hf at 2.04 Å. The Hf and the H are 2.03 Å apart.", "Bader_charges_e": ["Hf +1.83", "H -0.08"], "one_electron_levels_in_the_gap_eV": {"HSE06": ["0.17 (×2): filled, 68% on Mo, 27% on Se, 5% on Hf"], "r²SCAN+rVV10 with spin–orbit coupling": ["0.02 (×2): filled", "0.17 (×2): filled"]}, "charge_correction_eV": 0.72, "nearest_atoms": ["Hf -0.23 0.14 0.00", "H 0.23 -0.14 1.96", "Se 1.61 -0.92 1.80", "Se -1.98 -0.87 1.71", "Se -0.23 2.16 1.70", "Se 1.50 -0.86 -1.65", "Se -1.95 -0.86 -1.68", "Se -0.22 2.13 -1.68", "Mo -1.89 3.03 0.00", "Mo -3.56 0.13 0.01", "Mo 3.11 0.15 0.04", "Mo 1.44 3.03 0.02", "Mo -1.90 -2.75 0.02", "Mo 1.44 -2.75 0.04", "Se -0.24 -3.67 1.67", "Se 3.07 2.06 1.67"], "next_states_found": [{"higher_by_eV": {"HSE06": 0.18}, "net_spin_μB": 0, "structure": "One Hf lies 0.10 Å sideways from a site of Mo, with 6 Se at 2.59 (×2), 2.61 (×3) and 2.63 Å and 6 Mo at 3.26 (×2), 3.34 (×2) and 3.47 (×2) Å. One H lies 1.32 Å beyond the sheet's outer plane of atoms, leaning from its nearest atom, with 1 Se at 1.47 Å. The Hf and the H are 3.91 Å apart."}]}], "lowest_neutral_shapes_of_the_search": [{"method": "r²SCAN+rVV10, roughly, in the small cell", "above_the_lowest_eV": 0.0, "net_spin_μB": 1, "structure": "One Hf lies 0.05 Å sideways from a site of Mo, with 1 H at 2.05 Å, 6 Se at 2.58, 2.62 (×2), 2.66 (×2) and 2.78 Å and 6 Mo at 3.29 (×2), 3.35 (×2) and 3.42 (×2) Å. One H lies 1.96 Å along the normal and 0.57 Å sideways from a site of Mo, with 1 Se at 1.58 Å and 1 Hf at 2.05 Å. The Hf and the H are 2.06 Å apart."}, {"method": "r²SCAN+rVV10, roughly, in the small cell", "above_the_lowest_eV": 0.18, "net_spin_μB": 1, "structure": "One Hf lies 0.13 Å sideways from a site of Mo, with 6 Se at 2.58 (×2), 2.62 (×2), 2.63 and 2.65 Å and 6 Mo at 3.21, 3.27, 3.29, 3.44, 3.49 and 3.56 Å. One H lies 1.34 Å beyond the sheet's outer plane of atoms, leaning from its nearest atom, with 1 Se at 1.48 Å. The Hf and the H are 3.88 Å apart."}, {"method": "r²SCAN+rVV10, roughly, in the small cell", "above_the_lowest_eV": 0.34, "net_spin_μB": 1, "structure": "One Hf lies 0.06 Å sideways from a site of Mo, with 6 Se at 2.59 (×2), 2.62 (×3) and 2.64 Å and 6 Mo at 3.28, 3.31, 3.33, 3.39 and 3.42 (×2) Å. One H lies 0.16 Å beyond the sheet's outer plane of atoms, bridging two atoms, with 1 Se at 1.64 Å and 1 Mo at 1.85 Å. The Hf and the H are 3.69 Å apart."}], "the_same_neutral_atoms_as_another_defect": {"lower_by_eV": {"HSE06": 0.74, "r²SCAN+rVV10": 0.81}, "method": "HSE06", "net_spin_μB": 1, "structure": "One Hf lies 0.05 Å sideways from a site of Mo, with 1 H at 2.05 Å, 6 Se at 2.62 (×4) and 2.66 (×2) Å and 6 Mo at 3.28, 3.31 (×2), 3.37, 3.40 and 3.43 Å. One H lies in the sheet's middle plane, in a hollow, with 2 Mo at 1.86 Å and 1 Hf at 2.05 Å. The Hf and the H are 2.05 Å apart."}, "run_times": ["r²SCAN+rVV10 single point in our DFT code (48 atoms): 16 s on 4 vCPUs (AMD EPYC).", "r²SCAN+rVV10 rough relaxations of the search, up to eight in turn, in our DFT code, 15 runs (49 atoms): 185 to 2,003 s each on 4 vCPUs (AMD EPYC 9755).", "relaxations with a learned potential, and not DFT (49 atoms): 5 s on one shared H100.", "relaxations with the learned potential PET-MAD, and not DFT (49 atoms): 110 s on 16 vCPUs (AMD EPYC).", "r²SCAN+rVV10 single point in our DFT code, 6 runs (108 to 109 atoms): 47 to 261 s each on 16 vCPUs (AMD EPYC, AMD EPYC 9755, Intel Xeon Platinum 8375C).", "r²SCAN+rVV10 relaxation in our DFT code, 18 runs (109 atoms): 136 to 773 s each on 16 vCPUs (AMD EPYC 9755, Intel Xeon 6975P-C).", "HSE06 single point in our DFT code (108 atoms): 20 s on one H200.", "HSE06 relaxation in our DFT code, 10 runs (109 atoms): 16 to 57 s each on one H100.", "r²SCAN+rVV10 search for a lower electronic state in our DFT code, 5 runs (109 atoms): 555 to 1,218 s each on 16 vCPUs (AMD EPYC 9755, Intel Xeon 6975P-C).", "HSE06 search for a lower electronic state in our DFT code, 5 runs (109 atoms): 63 to 75 s each on one H100.", "screened hybrid single point in our DFT code (108 atoms): 43 s on one H200.", "screened hybrid single point with a search for a lower electronic state in our DFT code, 4 runs (109 atoms): 68 to 169 s each on one H100.", "rev-vdW-DF2 single point in our DFT code (108 atoms): 37 s on 16 vCPUs (AMD EPYC).", "rev-vdW-DF2 relaxation with a search for a lower electronic state in our DFT code, 4 runs (109 atoms): 201 to 630 s each on 16 vCPUs (AMD EPYC 9755, Intel Xeon 6975P-C).", "r²SCAN+rVV10 spin–orbit single point in our DFT code (108 atoms): 20 s on one H200.", "r²SCAN+rVV10 spin–orbit single point with a search for a lower electronic state in our DFT code, 4 runs (109 atoms): 23 to 156 s each on one H100."]}